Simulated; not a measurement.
{"title": "Dissociative adsorption, on bare InAs(110): H₂S dissociates at a bond to H", "sort": "dissociative adsorption", "process": "Steps of this sort occur in chemical vapour and atomic layer deposition. These molecules and this surface are one of many combinations that were calculated for comparison, and need not be a working process.", "equation": "H₂S → SH* + H*", "notation": "A star marks what is bound to the surface.", "surface": "bare InAs(110)", "molecules": ["H₂S, hydrogen sulfide"], "series": [{"series": "on several surfaces: H₂S dissociates at a bond to H", "what_changes": "the surface", "here": "bare InAs(110)"}, {"series": "on bare InAs(110): HY dissociates at a bond to H", "what_changes": "the molecule HY", "here": "H₂S"}], "method": {"slab": "The slab was cut from the bulk crystal, with 5 atomic layers and a bare, relaxed back. The lowest 2 are held. The cell has r²SCAN+rVV10's own lattice constants. For this record DFT relaxed all but the 24 held atoms of the slab's 60 (In₃₀As₃₀), in a periodic cell of 12.90 by 12.16 Å at 90° (1.57 nm²) that is 25 Å high.", "dft": "Plane-wave PAW DFT in our DFT code, with a cutoff of 510 eV (around which the plane waves fade out), a 2×2 mesh of k-points shifted from Γ by 0.5 and 0.5 of a step, Gaussian smearing of 0.01 eV and a dipole correction. Each gas is one molecule in a box, at the same cutoff. Structures were converged on r²SCAN+rVV10's own forces, to 0.03 eV/Å unless a doubt says otherwise, by our optimiser, in which a learned potential only chooses the next point. Each energy is then a single point with a search for lower electronic states, magnetic ones included. The values in HSE06-D3(BJ), rev-vdW-DF2, RPBE and ωB97M-V are such single points on r²SCAN+rVV10's structures, and not those methods' own minima or saddles. RPBE has no dispersion term, so can put a state that dispersion binds, as it does a large adsorbed molecule, far too high.", "search": "Paths were searched with the potential PET-MAD (PET-MAD-S 1.6, learned from r²SCAN without spin), with D3(BJ) added. From 2 choices of reacting atoms it relaxed 198 poses with the bonds half made, tried to climb from 10 of them to saddles, and drove the bonds from 20 other starts, and found 30 paths, repeats included. The choices were of these sorts: with the molecule's H brought to an As atom bonded to three In, and its S to an In atom bonded to three As, across the bond between those; with the molecule's H brought to an As atom bonded to four In, and its S to an In atom bonded to three As, across the bond between those. A second learned potential made 131 further searches for saddles and relaxed 200 poses of the adsorbed gas. The path that is given began as the second potential's proposal. 6 of the lowest paths were then tried in DFT. The record gives one that runs downhill from the gas if there is one, and otherwise the lowest, preferring those without side reactions. Each saddle has a negative curvature in DFT, and was followed down on both sides. A lower path, or another reaction altogether, may exist. Any barrier between the gas and the path's start wasn't searched for in DFT.", "zero_point_terms": "They are harmonic, from the vibrations of 9 atoms at and around the reacting bonds, with all the others held. Each is for r²SCAN+rVV10's own states, and needn't suit a method whose value is between others.", "warnings": "The optimiser's points go through the program's interface for dynamics, which can warn of a trajectory's energy whenever the search jumps to an unrelated structure. A real change of electronic state at a given structure shows against its single point, and is then listed as a doubt."}, "known_errors": ["This sort of step missed our check against measurements. Against 2 measured activation energies of water's and methanol's sticking on Si(001), with zero-point terms added, r²SCAN+rVV10 was off by 0.45 eV on average (123% of their mean size), and too low in each. On the same structures the error was 0.27 eV (74%) in HSE06-D3(BJ), 0.33 eV (92%) in rev-vdW-DF2, 0.15 eV (40%) in RPBE. An apparent activation energy of sticking is only a rough measure of the saddle's energy from the gas. No precursor was checked.", "In 97 random steps of this kind, searched with one potential, a second search with twice the tries found a path more than 0.1 eV lower, or one with no barrier, in 16, where barriers averaged 0.9 eV. Three slower ones hadn't ended, and neither search can find a mechanism that wasn't among its routes.", "On our structures, mostly of non-metals, VASP's single points repeated 133 of r²SCAN+rVV10's barriers to 0.008 eV on average (1% of their mean size), and 159 reaction energies to 0.012 eV (1%). A finer k-mesh moved such values by under 0.01 eV on average (under 1%), and by 0.17 eV at most.", "Energies are electronic ones, extrapolated to no smearing, with no zero-point, thermal or entropy terms and no spin–orbit coupling. They hold for this slab and coverage, and the slab's size wasn't varied for this case."], "reacting_bonds": {"site_and_mechanism": "with the molecule's H brought to an As atom bonded to three In, and its S to an In atom bonded to three As, across the bond between those", "bonds_to_form": ["H62–As55", "S61–In49"], "bonds_to_break": ["H62–S61"], "bonds_free_to_break_or_stay": ["As55–In49"]}, "outcome": "Two saddles were found on the path.", "values": [{"quantity": "barrier"}, {"quantity": "saddle's energy from the gas"}, {"quantity": "reverse barrier"}, {"quantity": "adsorption energy", "definition": "The energy of the adsorbed complex less that of the reactants apart. It's negative where the gas binds, before it reacts. Only places near the reacting sites were searched.", "eV": {"r²SCAN+rVV10": -0.79, "HSE06-D3(BJ)": -0.88, "rev-vdW-DF2": -0.69, "RPBE": -0.24, "ωB97M-V": -0.73}, "agreement": "The slab's 4 methods with dispersion agree on the sign, and span 0.19 eV, or 24% of r²SCAN+rVV10's value. RPBE, without dispersion, has the same sign as r²SCAN+rVV10.", "zero_point_term_to_add_eV": {"r²SCAN+rVV10": 0.06}}, {"quantity": "reaction energy", "definition": "The energy of the path's end less that of the reactants apart. It's negative where the step releases energy. The product is the minimum in which this path ends, and may not be the lowest.", "eV": {"r²SCAN+rVV10": 0.05, "HSE06-D3(BJ)": 0.1, "rev-vdW-DF2": 0.05, "RPBE": 0.53, "ωB97M-V": 0.17}, "agreement": "The slab's 4 methods with dispersion agree on the sign, and span 0.12 eV. RPBE, without dispersion, has the same sign as r²SCAN+rVV10.", "zero_point_term_to_add_eV": {"r²SCAN+rVV10": 0.04}}, {"quantity": "reaction energy to the lowest product found", "definition": "The same equation's energy, to the lowest product of a separate search over sites and conformers, which a learned potential proposed and DFT relaxed. No path to that product was calculated. This case's series take this value. Its route or site, before it relaxed: with the molecule's H brought to an As atom bonded to three In, and its S to an In atom bonded to three As, across the bond between those. In it In49 is bonded to S61, As59, As43 and As55; As55 is bonded to H62, In51, In40 and In49; S61 is bonded to H63 and In49; H62 is bonded to As55.", "eV": {"r²SCAN+rVV10": -0.83, "HSE06-D3(BJ)": -0.92, "rev-vdW-DF2": -0.68, "RPBE": -0.28, "ωB97M-V": -0.86}, "agreement": "The slab's 4 methods with dispersion agree on the sign, and span 0.24 eV, or 29% of r²SCAN+rVV10's value. RPBE, without dispersion, has the same sign as r²SCAN+rVV10."}], "states": {"about": "All of these are r²SCAN+rVV10's, unless a key names another method. An atom's number is its place in the cell, and a bonded neighbour is any atom within about 1.3 times the sum of the covalent radii, which at a saddle can be a mere contact. Energies count from the surface before the step, with any arriving gas far away. An imaginary wavenumber is from DFT's curvature along a direction that the optimiser's model gave, so its size is a lower limit. Stiff vibrations are the harmonic ones above 1300 cm⁻¹, of the atoms around the reacting bonds alone. A slab's gap and edges are those of the whole thin slab at its k-points, surface states and underside included, so they aren't the material's own. Those points omit Γ, so they can overstate even the slab's gap, and serve only to compare states. Where a molecule has no bound empty level, its LUMO is a state of its box. The dipole is the whole cell's, and is positive where its positive end is on top.", "in_order": [{"state": "the surface before the step", "is": "a minimum", "lengths_Å": {"As55–In49": 2.61}, "bonded_neighbours_Å": {"In49": "As43 2.60, As55 2.61, As59 2.61", "As55": "In51 2.61, In49 2.61, In40 2.66"}, "bader_charges_e": {"In49": 0.74, "As55": -0.68}, "gap_eV": {"r²SCAN+rVV10": 1.69, "HSE06-D3(BJ)": 2.0}, "band_edges_from_the_vacuum_eV": {"r²SCAN+rVV10": {"highest_filled": -5.4, "lowest_empty": -3.71}, "HSE06-D3(BJ)": {"highest_filled": -5.54, "lowest_empty": -3.54}}, "dipole_e_Å": 0.0}, {"state": "the arriving gas", "is": "a molecule of H₂S", "lengths_Å": {"H62–S61": 1.34}, "stiff_vibrations_per_cm": [2703, 2716], "bonded_neighbours_Å": {"S61": "H63 1.34, H62 1.34", "H62": "S61 1.34"}, "bader_charges_e": {"S61": 0.05, "H62": -0.03}, "homo_lumo_gap_eV": {"r²SCAN+rVV10": 6.17, "HSE06-D3(BJ)": 6.44}}, {"state": "the adsorbed complex", "is": "a minimum off the path, the lowest that was found with the gas whole, which may lie at another site", "energy_eV": -0.79, "lengths_Å": {"H62–S61": 1.36, "S61–In49": 2.77, "H63–As60": 2.61}, "stiff_vibrations_per_cm": [2386, 2415], "bonded_neighbours_Å": {"In49": "As43 2.62, As59 2.63, As55 2.63, S61 2.77", "As60": "In50 2.61, In54 2.62, In37 2.67", "S61": "H62 1.36, H63 1.37, In49 2.77", "H62": "S61 1.36", "H63": "S61 1.37"}, "bader_charges_e": {"In49": 0.82, "As60": -0.74, "S61": -0.1, "H62": 0.07, "H63": 0.07, "sum over the atoms from the gas": 0.03}, "gap_eV": {"r²SCAN+rVV10": 1.7, "HSE06-D3(BJ)": 2.01}, "dipole_e_Å": 0.09}, {"state": "the path's start", "is": "a minimum", "energy_eV": -0.72, "lengths_Å": {"H62–As55": 2.56, "S61–In49": 4.77, "H62–S61": 1.37, "As55–In49": 2.61}, "other_bonds_since_the_reactants": "In50–S61 formed"}, {"state": "saddle 1", "is": "a saddle", "energy_eV": -0.4, "lengths_Å": {"H62–As55": 1.69, "S61–In49": 4.53, "H62–S61": 1.86, "As55–In49": 2.62}, "angles_deg": {"S61–H62–As55": 165, "In49–As55–H62": 102, "H62–S61–In49": 42, "As55–In49–S61": 51}, "imaginary_wavenumber_per_cm": 359, "stiff_vibrations_per_cm": [2673], "bonded_neighbours_Å": {"In49": "As59 2.58, As43 2.58, As55 2.62", "As55": "H62 1.69, In49 2.62, In51 2.66, In40 2.67", "S61": "H63 1.34, In50 2.60", "H62": "As55 1.69"}, "bader_charges_e": {"In49": 0.76, "As55": -0.63, "S61": -0.37, "H62": 0.08, "sum over the atoms from the gas": -0.32}, "gap_eV": {"r²SCAN+rVV10": 1.68, "HSE06-D3(BJ)": 2.0}, "dipole_e_Å": -0.03, "other_bonds_since_the_reactants": "In50–S61 formed"}, {"state": "intermediate 1", "is": "a minimum", "energy_eV": -0.59, "lengths_Å": {"H62–As55": 1.51, "S61–In49": 4.76, "H62–S61": 2.97, "As55–In49": 2.65}, "stiff_vibrations_per_cm": [2183, 2670], "bonded_neighbours_Å": {"In49": "As59 2.56, As43 2.58, As55 2.65", "As55": "H62 1.51, In49 2.65, In51 2.65, In40 2.69", "S61": "H63 1.34, In50 2.48", "H62": "As55 1.51"}, "bader_charges_e": {"In49": 0.77, "As55": -0.39, "S61": -0.48, "H62": -0.16, "sum over the atoms from the gas": -0.69}, "gap_eV": {"r²SCAN+rVV10": 1.62, "HSE06-D3(BJ)": 1.98}, "dipole_e_Å": -0.13, "other_bonds_since_the_reactants": "In50–S61 formed"}, {"state": "saddle 2", "is": "a saddle", "energy_eV": 0.09, "lengths_Å": {"H62–As55": 1.51, "S61–In49": 2.88, "H62–S61": 3.18, "As55–In49": 2.58}, "angles_deg": {"S61–H62–As55": 104, "In49–As55–H62": 101, "H62–S61–In49": 64, "As55–In49–S61": 89}, "imaginary_wavenumber_per_cm": 45, "stiff_vibrations_per_cm": [2192, 2672], "bonded_neighbours_Å": {"In49": "As59 2.53, As55 2.58, S61 2.88", "As55": "H62 1.51, In49 2.58, In51 2.69, In40 2.72", "S61": "H63 1.34, In50 2.64, In49 2.88", "H62": "As55 1.51"}, "bader_charges_e": {"In49": 0.85, "As55": -0.31, "S61": -0.49, "H62": -0.22, "sum over the atoms from the gas": -0.75}, "gap_eV": {"r²SCAN+rVV10": 1.55, "HSE06-D3(BJ)": 1.89}, "dipole_e_Å": 0.05, "other_bonds_since_the_reactants": "In50–S61 formed, and As43–In49 parted"}, {"state": "the path's end", "is": "a minimum", "energy_eV": 0.05, "lengths_Å": {"H62–As55": 1.52, "S61–In49": 2.61, "H62–S61": 3.36, "As55–In49": 2.59}, "stiff_vibrations_per_cm": [2163, 2672], "bonded_neighbours_Å": {"In49": "As59 2.54, As55 2.59, S61 2.61", "As55": "H62 1.52, In49 2.59, In40 2.73, In51 2.73", "S61": "H63 1.34, In49 2.61, In50 2.71", "H62": "As55 1.52"}, "bader_charges_e": {"In49": 0.87, "As55": -0.32, "S61": -0.46, "H62": -0.24, "sum over the atoms from the gas": -0.72}, "gap_eV": {"r²SCAN+rVV10": 1.5, "HSE06-D3(BJ)": 1.84}, "dipole_e_Å": 0.13, "other_bonds_since_the_reactants": "In50–S61 formed, and As43–In49 parted"}]}, "structures": {"about": "Positions in Å of the reacting groups and the atoms that hold them, with the vacuum along +z. The slab is periodic in its plane, so two bonded atoms may be printed a cell apart. The minima and saddles are r²SCAN+rVV10's.", "the path's start": "In40 6.44 3.01 12.76; As43 4.30 -1.56 12.71; In49 4.28 0.42 14.38; In50 4.30 6.36 14.56; In51 8.63 0.43 14.39; As55 6.44 1.70 15.08; As59 2.15 1.73 15.11; S61 4.34 4.57 16.73; H62 5.16 3.63 16.16; H63 5.38 5.21 17.31", "saddle 1": "In40 6.40 3.06 12.64; As43 4.29 -1.58 12.70; In49 4.12 0.38 14.37; In50 4.41 6.18 14.76; In51 8.72 0.43 14.42; As55 6.38 1.61 14.89; As59 2.09 1.77 15.13; S61 4.82 4.31 16.52; H62 5.84 2.95 15.77; H63 5.90 4.91 17.05", "saddle 2": "In40 6.47 3.10 12.53; As43 4.30 -1.25 13.08; In49 4.18 1.46 15.04; In50 4.31 6.09 14.74; In51 9.01 0.12 14.25; As55 6.74 1.48 14.70; As59 1.73 2.05 15.15; S61 4.40 4.01 16.36; H62 7.14 2.55 15.68; H63 5.72 4.13 16.54", "the path's end": "In40 6.47 3.07 12.54; As43 4.31 -1.27 13.08; In49 4.19 1.99 15.31; In50 4.31 6.21 14.69; In51 8.98 0.15 14.27; As55 6.68 1.52 14.77; As59 1.66 2.18 15.18; S61 4.45 4.27 16.57; H62 7.24 2.65 15.62; H63 5.79 4.30 16.60"}, "run_times": ["search for the step's paths with the learned potential PET-MAD and D3(BJ) (63 atoms): 565 s on 16 vCPUs (AMD EPYC).", "first guesses at the step's saddles with the learned potential PET-MAD and D3(BJ) (63 atoms): 134 s on 16 vCPUs (AMD EPYC).", "searches for saddles and their ends with a learned potential, and not DFT, 3 runs (63 atoms): 3 to 48 s each on one shared H100.", "turning groups about their bonds, with no energies: 2 s on 4 vCPUs (AMD EPYC).", "relaxations with a learned potential, and not DFT, 2 runs (63 atoms): 14 to 50 s each on one shared H100.", "checks of the proposed structures with the learned potential PET-MAD and D3(BJ), 2 runs (63 atoms): 14 to 67 s each on 8 vCPUs (AMD EPYC).", "r²SCAN+rVV10 relaxation in our DFT code, with the learned potential PET-MAD choosing the steps, 9 runs (60 to 63 atoms): 46 to 318 s each on 16 vCPUs (AMD EPYC, Intel Xeon).", "r²SCAN+rVV10 single point in our DFT code, with a search for lower electronic states, 14 runs (60 to 63 atoms): 97 to 386 s each on 16 vCPUs (AMD EPYC, Intel Xeon, Intel Xeon 6975P-C).", "r²SCAN+rVV10 relaxation of a molecule in our DFT code, with the learned potential PET-MAD choosing the steps (3 atoms): 27 s on 8 vCPUs (AMD EPYC).", "r²SCAN+rVV10 single point of a molecule in our DFT code, with a search for lower electronic states (3 atoms): 26 s on 8 vCPUs (AMD EPYC).", "r²SCAN+rVV10 search for saddles and their ends in our DFT code, with the learned potential PET-MAD choosing the steps (63 atoms): 2,178 s on 16 vCPUs (AMD EPYC).", "search for the lowest product with the learned potential PET-MAD and D3(BJ) (63 atoms): 169 s on 16 vCPUs (AMD EPYC).", "rev-vdW-DF2 single point in our DFT code, with a search for lower electronic states, 3 runs (60 to 63 atoms): 103 to 236 s each on 16 vCPUs (Intel Xeon).", "RPBE single point in our DFT code, with a search for lower electronic states, 3 runs (60 to 63 atoms): 91 to 212 s each on 16 vCPUs (AMD EPYC, Intel Xeon).", "HSE06-D3(BJ) single point in our DFT code, with a search for lower electronic states, 2 runs (63 atoms): 25 to 26 s each on one H100.", "ωB97M-V single point in our DFT code, with a search for lower electronic states, 2 runs (63 atoms): 69 to 71 s each on one H100.", "rev-vdW-DF2 single point of a molecule in our DFT code, with a search for lower electronic states (3 atoms): 40 s on 8 vCPUs (Intel Xeon).", "RPBE single point of a molecule in our DFT code, with a search for lower electronic states (3 atoms): 26 s on 8 vCPUs (Intel Xeon).", "HSE06-D3(BJ) single point of a molecule in our DFT code, with a search for lower electronic states (3 atoms): 44 s on 8 vCPUs (Intel Xeon).", "ωB97M-V single point of a molecule in our DFT code, with a search for lower electronic states (3 atoms): 88 s on 8 vCPUs (Intel Xeon).", "HSE06-D3(BJ) single point in our DFT code, with a search for lower electronic states (60 atoms): 837 s on 16 vCPUs (Intel Xeon).", "ωB97M-V single point in our DFT code, with a search for lower electronic states (60 atoms): 3,925 s on 16 vCPUs (Intel Xeon).", "rev-vdW-DF2 single points on 4 structures in our DFT code, with a search for lower electronic states (63 atoms): 252 s on 16 vCPUs (AMD EPYC).", "RPBE single points on 4 structures in our DFT code, with a search for lower electronic states (63 atoms): 337 s on 16 vCPUs (AMD EPYC).", "HSE06-D3(BJ) single points on 4 structures in our DFT code, with a search for lower electronic states (63 atoms): 97 s on one H100.", "ωB97M-V single points on 4 structures in our DFT code, with a search for lower electronic states (63 atoms): 277 s on one H100.", "r²SCAN+rVV10 force constants by finite differences in our DFT code, 6 runs (60 to 63 atoms): 487 to 1,604 s each on 16 vCPUs (AMD EPYC, Intel Xeon).", "r²SCAN+rVV10 force constants by finite differences in our DFT code (3 atoms): 85 s on 8 vCPUs (Intel Xeon)."]}